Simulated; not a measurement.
{"formula": "SrTa4O11", "space_group": "P6_322", "property": "Seebeck coefficient against doping and temperature", "of": {"carriers": "holes"}, "method": {"name": "Boltzmann equation at a constant relaxation time, on r²SCAN's bands with spin–orbit coupling", "program": "The DFT code and BoltzTraP2 26.3.1", "known_error": "In our only tests with gaps over 1 eV in r²SCAN, on three oxides and TiCoSb, whose gaps reach 2.2 eV, it fell short of all 14 measured coefficients, typically by a third. Our checks add no k-points between the lines that a note describes, so a value can occasionally be off by several times what they show, above all where many bands cross near an edge, as in a supercell."}, "notes": ["Each mass is that of one parabolic band with as many holes and the same conductivity or Seebeck coefficient.", "The values without an axis are for grains of all orientations side by side.", "While one sign of carrier conducts, the coefficient depends on how the relaxation time changes with energy, and not on its length. The second set of values has scattering in proportion to the density of states, which in doped crystals missed measurements by more, nearly always falling short, and sometimes had the wrong sign.", "Doping only moves the Fermi level in the static crystal's bands, which is crude at 10²¹ per cm³. Phonon drag and polarons are left out, and whether the crystal can be so doped or so heated isn't calculated.", "The remaining notes are on the crystal's structure and ground state.", "In a wide-gap oxide of Ti, V, Nb, Ta, Mo or W, the gap in r²SCAN is typically 0 to 15% below the measured edge of absorption, by our tests.", "With spin–orbit coupling a gap in r²SCAN is usually too narrow, so it needn't be nearer the real one than the gap without."], "caution": "Some of these results are doubtful; see the notes after them.", "structure": {"cell": {"a": 6.263, "c": 12.356}, "sites": [["Sr", "2c", "1/3", "2/3", 0.25], ["Ta", "2d", "1/3", "2/3", 0.75], ["Ta", "6g", 0.6433, 0, 0], ["O", "4f", "1/3", "2/3", 0.0342], ["O", "6g", 0.2448, 0, 0], ["O", "12i", 0.0624, 0.4344, 0.6542]], "relaxed_in": "r²SCAN", "starting_structure": "a measured one from the Crystallography Open Database"}, "values": {"net_doping_per_cm3": [1e+18, 1e+19, 1e+20, 1e+21], "seebeck_coefficient_microvolt_per_K": {"300 K": [578, 382, 211, 121], "600 K": [749, 552, 358, 190], "900 K": [816, 617, 420, 230]}, "seebeck_coefficient_with_scattering_by_density_of_states_microvolt_per_K": {"300 K": [474, 278, 95, 9], "600 K": [614, 416, 222, 65], "900 K": [698, 500, 303, 124]}, "seebeck_coefficient_by_axis_microvolt_per_K": {"a": {"300 K": [584, 389, 217, 120], "600 K": [748, 550, 356, 185], "900 K": [809, 610, 413, 222]}, "c": {"300 K": [527, 331, 157, null], "600 K": [null, null, null, null], "900 K": [null, null, null, null]}}, "conductivity_over_relaxation_time_1e18_per_ohm_m_s": {"300 K": [0.012, 0.12, 0.99, 6.0], "600 K": [0.0063, 0.062, 0.61, 5.1], "900 K": [0.0044, 0.044, 0.43, 3.9]}, "conductivity_over_relaxation_time_by_axis_1e18_per_ohm_m_s": {"a": {"300 K": [0.016, 0.16, 1.3, 8.5], "600 K": [0.0086, 0.086, 0.83, 6.9], "900 K": [0.0059, 0.058, 0.58, 5.2]}, "c": {"300 K": [0.0039, 0.038, 0.28, null], "600 K": [null, null, null, null], "900 K": [null, null, null, null]}}, "fermi_level_below_the_valence_band_top_eV": {"300 K": [-0.11, -0.05, 0.02, 0.11], "600 K": [-0.31, -0.19, -0.07, 0.07], "900 K": [-0.54, -0.36, -0.18, 0.01]}, "conductivity_mass_in_electron_masses": {"300 K": [2.4, 2.4, 2.8, 4.7], "600 K": [4.5, 4.5, 4.7, 5.6], "900 K": [6.5, 6.5, 6.6, 7.2]}, "seebeck_mass_in_electron_masses": {"300 K": [1.9, 2.0, 2.3, 4.6], "600 K": [3.6, 3.6, 3.8, 4.4], "900 K": [4.0, 4.0, 4.1, 4.1]}, "highest_power_factor_over_relaxation_time_1e10_W_per_m_K2_s": {"300 K": 8.8, "600 K": 18, "900 K": 21}, "doping_at_that_power_factor_per_cm3": {"300 K": 1e+21, "600 K": 1e+21, "900 K": 1e+21}, "seebeck_coefficient_at_that_power_factor_microvolt_per_K": {"300 K": 121, "600 K": 190, "900 K": 230}, "gap_of_these_bands_eV": 3.84}, "ground_state": {"method": "r²SCAN", "program": "dft", "energy_above_hull_meV_per_atom": 0, "magnetic_order": "none"}, "notes_on_the_results": {"notes": ["The bands have a gap of 3.84 eV, against a gap of 4.05 eV without spin–orbit coupling.", "The sums count the calculated bands' states within 1.2 eV of the band edges, with BoltzTraP2's limit on the Fermi function's argument (fd._FD_XMAX) set to 60. For the second set, our script finds the mean squared velocity at each energy in bins of 0.005 meV, on up to eight randomly shifted k-meshes.", "BoltzTraP2 interpolated the bands from 161 k-points that symmetry leaves distinct, and misses further points near the edges by about 3 meV. The crystal's lattice planes lie up to 12.4 Å apart, so each k-point near a band edge was put on a line of 12 across the zone, at right angles to those planes. As a check, the sums were repeated with lines of half as many, and with a Fourier series that is smoother from one line to the next, each time with other random shifts. That changes the given tables of Seebeck coefficients and conductivities by 5% or less, with a coefficient's size taken as at least 86 μV/K and at most 500. Any that it changes by over 5%, or doesn't give, is null, as is an axis's coefficient wherever its conductivity is. So is any mass or power factor that rests on one, or itself changes by over 10%, or whose best doping isn't settled.", "The highest power factor is sought among the dopings of 10¹⁷ to 10²¹ per cm³ that give the coefficient the carriers' own sign, and leave the Fermi level within 0.5 eV of the gap. At 300, 600 and 900 K it is still rising at one of those limits."]}, "run_times": {"this_property": ["r²SCAN+SOC single point with band energies, 4 runs (32 atoms, 32 k-points): from 39 s (bands at 14 k-points) to 4.3 min (bands at 111 k-points) on 16 vCPUs, summing to 7.5 min.", "BoltzTraP2, band interpolation and Boltzmann transport, 3 runs (32 atoms, 56 bands): from 62 s to 64 s (both of those: 161 irreducible k-points) on 4 vCPUs (AMD EPYC), summing to 3.1 min.", "Together these used 2.2 vCPU-hours."]}}